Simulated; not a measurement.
{"formula": "Y3Al", "space_group": "Pm-3m", "property": "optical response and colour of a metal", "method": {"name": "r²SCAN", "program": "dft", "known_error": "In our tests on 21 metals, its reflectance near 633 nm missed the measured one by 4 percentage points in the median, but by 19 to 28 in copper, TiN and AuAl₂, and in an earlier test by 38 in VN."}, "notes": ["The spectrum is that of independent particles, without local fields or spin–orbit coupling. The free electrons' damping isn't calculated, but taken as 0.1 eV. The transitions between bands are smeared by 0.1 eV, and their lifetimes, which would smooth peaks and dips, are left out.", "A reflectance is a flat surface's at normal incidence, and the colour is that of its mirror reflection in daylight. They and ε are means over polarisations. The film is free-standing and has that mean ε, and the sunlight is AM1.5G. The sphere is far smaller than the wavelength, and a value for a range is a mean over photon energy.", "These are the figures of the magnetic order that is given, and can change much with that order. The plasma energy and colour can be far off if the moments are false.", "The lowest plasmon is taken as the first energy at which ε₁ rises through zero with an ε₂ under 2, or under 5 if that zero is sharp. The strongest peak of energy loss can lie far higher. Over 8 eV ε₁ often grazes zero, so the plasmon can be many eV wide, and another zero could have counted. Its energy hasn't been tested against measurement.", "The remaining notes are on the crystal's structure and ground state.", "A real form can lie above another if it is made at high pressure or temperature. DFT can also misrank two forms, as r²SCAN puts rutile above anatase, and hcp Co above bcc."], "caution": "The crystal's structure or ground state is in some doubt; see the notes after the results.", "structure": {"cell": {"a": 4.794}, "sites": [["Y", "3c", 0, 0.5, 0.5], ["Al", "1a", 0, 0, 0]], "relaxed_in": "r²SCAN", "starting_structure": "a calculated one from the Materials Project"}, "values": {"unscreened_plasma_energy_of_free_electrons_eV": 3.0, "lowest_plasmon_eV": 12.56, "interband_onset_eV": null, "reflectance_percent": {"450 nm": 45, "550 nm": 55, "633 nm": 65, "650 nm": 67}, "permittivity_at_633_nm": {"ε1": -10, "ε2": 15}, "interband_ε2": {"0.5 eV": 34, "0.75 eV": 31, "1 eV": 34, "1.25 eV": 39, "1.5 eV": 37, "2 eV": 14, "3 eV": 8.6, "5 eV": 7.0}, "plasmonic_quality_−ε1/ε2_at_633_nm": 0.69, "colour_CIELAB": {"L*": 80, "a*": 3, "b*": 11, "C*": 12}, "sunlight_absorbed_by_an_opaque_piece_percent": 41, "daylight_through_a_10_nm_film_percent": 34, "absorption_of_a_small_sphere_in_water_um2_per_um3": {"400 to 700 nm": 24, "700 to 1350 nm": 3.9}, "mean_interband_ε2_from_800_to_2500_nm": 34}, "ground_state": {"method": "r²SCAN", "program": "dft", "energy_above_hull_meV_per_atom": 64, "magnetic_order": "ferromagnetic"}, "notes_on_the_results": {"notes": ["The mean ε₁ first rises through zero at 0.62 eV, but with an ε₂ of 33 that is too damped to count as a plasmon. The lowest zero that is sharp, or has little loss, is the plasmon at 12.56 eV.", "Up to 8 eV, the mean ε₂ of the transitions between bands has local peaks of 39 at 1.3 eV and 10 at 3.6 eV. It is already over 1 at 0.3 eV, the lowest energy that is looked at, so no onset is given. A clear window, in which it stays under 1 just above the plasmon, is looked for only where the plasmon lies under 5 eV.", "Between 0.5 and 5 eV, a small sphere of it in water absorbs with its most prominent peak at 4.25 eV, where its cross-section for each volume is 69 μm² per μm³ and ε is −1.8 + 6.1i. The sphere's plasmon needs ε₁ near −3.5 and a small ε₂.", "The remaining notes are on the crystal's structure and ground state.", "Another structure of this formula, one from Alexandria in space group Immm, lies 30 meV per atom below the crystal.", "DFT often gives a metal weak moments that the real one lacks, so this one's may not be real."]}, "run_times": {"this_property": ["r²SCAN single point with independent-particle optics (4 atoms, 2,048 k-points, 46 empty bands, spin-polarised): 2.3 min on 4 vCPUs (AMD EPYC)."]}}